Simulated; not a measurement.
{"formula": "Co2PdSe6", "space_group": "C2/m", "property": "electric field gradients and quadrupole couplings", "method": {"name": "r²SCAN+rVV10", "program": "dft", "known_error": "In our tests on 74 crystals, 83 quadrupole couplings of various elements lay typically 10% from the measured ones, and within 25% four times in five, though small ones can be far off."}, "notes": ["The gradients are for atoms at rest. Vzz is the tensor's principal value of largest size. A coupling is the size of eQVzz/h, for the isotope's tabulated quadrupole moment Q (Stone, IAEA, INDC(NDS)-0833, 2021). A site's number counts its element's sites in the structure's order."], "caution": "Some of these results are doubtful; see the notes after them.", "values": {"sites": {"Co": {"Vzz_1e21_V_per_m2": 3.01, "asymmetry": 0.35, "Vzz_axis": "at 66° to its shortest bond (to Se)", "isotope": "59Co", "quadrupole_coupling_size_MHz": 30.5, "highest_NQR_line_MHz": 6.46}, "Pd": {"Vzz_1e21_V_per_m2": null}, "Se1": {"Vzz_1e21_V_per_m2": 16.4, "asymmetry": 0.25}, "Se2": {"Vzz_1e21_V_per_m2": 11.1, "asymmetry": 0.94}, "Se3": {"Vzz_1e21_V_per_m2": -18.2, "asymmetry": 0.98}}}, "structure": {"cell": {"a": 10.46, "b": 3.661, "c": 10.525, "beta": 118.37}, "sites": [["Co", "4i", 0.3328, 0, 0.6611], ["Pd", "2a", 0, 0, 0], ["Se", "4i", 0.11, 0, 0.4476], ["Se", "4i", 0.228, 0, 0.2347], ["Se", "4i", 0.4397, 0, 0.1252]], "relaxed_in": "r²SCAN+rVV10", "starting_structure": "a calculated one from the Alexandria database"}, "ground_state": {"method": "r²SCAN+rVV10", "program": "dft", "energy_above_hull_meV_per_atom": 72, "magnetic_order": "none"}, "notes_on_the_results": {"notes": ["In 10²¹ V/m², Vzz comes out as +3.33 (asymmetry 0.09) at Pd. That isn't given as a value, since it's what is left of large parts that cancel, on which our codes have disagreed.", "By Löwdin's projections, Co's d orbitals hold 7.83 electrons, and dxy + dx²−y² − (dxz + dyz)/2 − dz² is 0.00, with z along the axis of Vzz. These counts move charge from anions to cations, so they compare only between sites with like neighbours, and to about 0.03 electron. A positive imbalance makes Vzz more positive, but uneven p orbitals, which aren't counted, often outweigh it.", "At Se1, Se2 and Se3, a coarser mesh of k-points may change the gradient by up to a quarter, or by 0.04 × 10²¹ V/m² where it is small.", "Where the asymmetry is near 1, Vzz's sign and axis say little."]}, "run_times": {"this_property": ["r²SCAN+rVV10 single point with electric field gradients, 2 runs (9 atoms): 20 s (1,080 k-points) and 32 s (2,688 k-points) on 16 vCPUs (AMD EPYC).", "r²SCAN+rVV10 single point (9 atoms, 480 k-points): 21 s on 16 vCPUs (AMD EPYC).", "Together these used 19 vCPU-minutes."]}}